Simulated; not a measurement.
{"material": "I4₁/amd Mo₂N(001) on Pm-3m RuAl(100)", "family": "joints between two conductors", "design": {"substrate": "RuAl", "film": "Mo2N", "fit": 1}, "method": "One abrupt interface between two stoichiometric slabs in vacuum, at 0 K, with the film strained to the substrate. Indices are on the axes of each space group's standard setting. Each crystal was relaxed beforehand in r²SCAN+rVV10 in VASP. The learned potential PET-MAD ranked its faces and endings, and with D3 chose the arrangement, and but for magnetic metals and some other magnets set the film's thinning and inner displacements and each slab's far face, which DFT holds as they are. r²SCAN+rVV10 in our DFT code (PAW, 480 eV, dipole correction) relaxed up to 6 Å on each side of the interface, and the same atoms of each slab alone, for up to three pairs of endings. The values are those of the pair with the highest work of separation less the cost of its two cuts, which is the potential's less what the bare slabs gain in DFT.", "check_against_measurements": {"summary": "The works were compared with published values for 30 pairs. The 6 pairs of solid elements, whose values rest on estimated surface energies, were 0.27 J/m² off (root mean square), but the 24 of a metal on a carbide, nitride or boride, mostly measured as liquid drops and then raised by 28% (the median by which the solid metals' calculated surface energies exceed their liquids' measured surface tensions), were 1.3 J/m² too high on average, and their differences hardly beat predicting none (1.15 against 1.26 J/m²). The work functions of 41 faces, nearly all of elements, were 0.31 eV off, and 0.11 eV too low on average. Works between other compounds, and the distance, are unchecked. About a fifth of the library was added after this comparison: most of its magnets, ordered alloys and semimetals, every crystal of over 24 atoms, and those with Pr, Nd or a noble gas.", "properties": {"work of separation": {"bar": "missed, with an error in a change of 1.18 J/m², against a bar of 0.45 and 1.44 for predicting no change", "least_change_taken_as_resolved": "1.45 J/m²"}, "contact potential": {"bar": "missed, with an error in a change of 0.41 eV, against a bar of 0.30 and 0.82 for predicting no change", "least_change_taken_as_resolved": "0.45 eV"}}}, "warnings": ["Nothing tests how far the two crystals would react in time, or whether this interface could be grown. Other faces, endings or oxygen contents can give very different values."], "substrate": {"formula": "RuAl", "space_group": "Pm-3m", "lattice_lengths_A": [2.979, 2.979, 2.979], "face": "(100)", "cells_in_the_ending": 1, "outer_planes_before_relaxing": "Ru, Al at 1.5 Å, Ru at 3.0 Å", "on_the_relaxed_bare_face": "each element's outermost atom lies at a depth of 0.0 Å for Ru and 1.5 Å for Al", "bare_work_function_eV": 4.56}, "film": {"formula": "Mo2N", "space_group": "I4_1/amd", "lattice_lengths_A": [4.255, 4.255, 7.913], "face": "(001)", "cells_in_the_ending": 1, "outer_planes_before_relaxing": "Mo₂N, Mo₂N at 2.1 Å", "on_the_relaxed_bare_face": "each element's outermost atom lies at a depth of 0.0 Å for N and 0.3 Å for Mo", "note": "The lattice lengths are the unstrained crystal's, and the bare levels the strained film's.", "bare_work_function_eV": 3.76}, "fit": "1 cell of Mo₂N(001) on 2 of RuAl(100), with [010] along [011], in 17.7 Å² and 34 atoms; the film is strained by −1.0% and −1.0% in the plane and +1.2% along its normal", "values": {"work_of_separation_J_per_m2": 6.12, "shortest_distance_across_A": 2.04, "contact_potential_eV": -0.8}, "standard_errors": {}, "definitions": {"work_of_separation_J_per_m2": "The energy to part the interface into two relaxed slabs, with the film still strained.", "shortest_distance_across_A": "The shortest distance between an atom of the substrate and one of the film.", "contact_potential_eV": "The film's work function less the substrate's, on the bare faces that join."}, "search": ["the learned potential PET-MAD, with D3's dispersion, relaxed 32 placings of 2 pairs of endings, and has a work of separation of 6.31 J/m² for this one", "RuAl ends, before relaxing and in one cell of its face, in Ru, Al at 1.5 Å, Ru at 3.0 Å", "Mo₂N ends, before relaxing and in one cell of its face, in Mo₂N, Mo₂N at 2.1 Å"], "other_endings": [], "bonding": "shortest distance across 2.04 Å (N–Ru, the film's atom first); contacts within 1.17 times their covalent radii and 0.7 Å of both atoms' shortest: N–Ru 5.6 per nm² at 2.04 Å, Mo–Ru 33.8 per nm² at 2.66–2.72 Å", "structure": {"cell_A": [[2.979, 2.979, 0.0], [-2.979, 2.979, 0.0], [0.0, 0.0, 35.84]], "symbols": "Al Ru Al Ru Al Ru Al Ru Al Ru Al Ru Al Ru Al Ru Mo N Mo Mo N Mo Mo N Mo Mo N Mo Mo N Mo Mo N Mo", "substrate_atoms": 16, "positions_from_the_learned_potential_A": [[1.49, 1.49, 6.78], [0.0, 5.96, 8.05], [-1.49, 4.47, 9.6], [0.0, 5.96, 11.05], [-1.49, 4.47, 12.53], [2.98, 2.98, 14.02], [-1.49, 4.47, 15.44], [-0.0, 5.95, 17.07], [-1.49, 1.49, 6.78], [0.0, 2.98, 8.05], [-1.49, 1.49, 9.6], [0.0, 2.98, 11.05], [-1.49, 1.49, 12.53], [-0.0, 2.98, 14.01], [1.49, 4.47, 15.45], [-0.0, 2.98, 16.98], [-0.02, 3.08, 28.74], [1.47, 1.6, 29.06], [-2.89, 2.98, 28.71], [-1.47, 1.55, 26.98], [0.04, 3.03, 26.74], [1.51, 1.55, 26.87], [0.03, 0.05, 24.9], [-1.46, 1.55, 24.84], [0.04, 3.02, 24.65], [1.52, 1.55, 22.93], [0.04, 0.06, 22.81], [-1.47, 1.52, 22.74], [0.05, 3.04, 21.05], [1.46, 1.47, 20.81], [0.01, 5.93, 20.72], [1.48, 4.46, 18.76], [-0.02, 2.95, 19.01], [-1.49, 4.47, 18.7]], "relaxed_positions_A": [[1.49, 1.49, 6.78], [0.0, 5.96, 8.05], [-1.49, 4.47, 9.6], [0.0, 5.96, 11.05], [-1.49, 4.47, 12.54], [2.98, 2.98, 14.03], [-1.49, 4.47, 15.46], [-0.0, 5.96, 17.08], [-1.49, 1.49, 6.78], [0.0, 2.98, 8.05], [-1.49, 1.49, 9.6], [0.0, 2.98, 11.05], [-1.49, 1.49, 12.54], [0.0, 2.98, 14.03], [1.49, 4.47, 15.47], [0.0, 2.98, 16.99], [-0.05, 3.03, 28.84], [1.43, 1.54, 29.15], [-2.92, 2.93, 28.81], [-1.5, 1.5, 27.08], [0.0, 2.97, 26.83], [1.48, 1.5, 26.96], [-0.01, 0.0, 24.99], [-1.49, 1.5, 24.94], [0.01, 2.97, 24.74], [1.49, 1.49, 22.9], [0.0, -0.0, 22.92], [-1.49, 1.49, 22.84], [0.01, 2.98, 21.08], [1.49, 1.49, 20.78], [0.0, 5.96, 20.82], [1.49, 4.47, 18.8], [0.01, 2.98, 19.02], [-1.49, 4.46, 18.71]], "largest_force_eV_per_A": 0.042}, "run_times": ["structure search with the learned potential PET-MAD and D3 (34 atoms): 87 s on 16 vCPUs (AMD EPYC).", "r²SCAN+rVV10 relaxation of a slab in our DFT code, 3 runs (16 to 34 atoms): 46 to 155 s each on 16 vCPUs (AMD EPYC, Intel Xeon).", "r²SCAN+rVV10 single point of a slab in our DFT code, 3 runs (16 to 34 atoms): 15 to 42 s each on 16 vCPUs (AMD EPYC)."]}